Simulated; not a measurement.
{"formula": "MgCd3Te4", "space_group": "Amm2", "property": "relaxed structure and formation energy", "method": {"name": "r²SCAN+rVV10", "program": "dft", "known_error": "On compounds with a large volume per atom in our tests, it missed measured formation enthalpies by 0.06 eV per atom and volumes by 1.7% on average. Its competing phases and elements may have used one too. Put on one zero, their energies agreed within 0.13 meV per atom in nine of ten, but about one magnetic run in fifty ended in another state."}, "notes": ["A learned potential took the relaxation's first steps, and DFT finished it. No distortion of lower symmetry was looked for, except any that an order of spins or orbitals brings, so the crystal may be unstable against one.", "The values with spin–orbit coupling rest on a further run, with no atom moved. All the others leave it out.", "The hull is built from a list of measured and predicted phases of these elements, in the same method. Most of those were relaxed by a learned potential and then loosely by DFT, which in a few left the potential's cell as it was.", "A label such as Cd1 counts that element's sites, in the structure's order.", "The formation energy is relative to hcp Mg, hcp Cd and trigonal Te.", "The gap in r²SCAN+rVV10 is typically 20 to 30% too narrow, by our tests.", "With spin–orbit coupling a gap in r²SCAN+rVV10 is usually too narrow, so it needn't be nearer the real one than the gap without."], "structure": {"cell": {"a": 4.596, "b": 9.184, "c": 12.992}, "sites": [["Mg", "2a", 0, 0, 0], ["Cd", "2a", 0, 0, 0.498], ["Cd", "4e", 0.5, 0.2488, 0.249], ["Te", "2b", 0.5, 0, 0.1212], ["Te", "2b", 0.5, 0, 0.6239], ["Te", "4d", 0, 0.247, 0.8752]], "relaxed_in": "r²SCAN+rVV10", "before_relaxation": {"source": "a calculated one, made by putting other elements into a structure from the Materials Project or the Crystallography Open Database and relaxing it with the learned potential PET-OMat", "space_group": "Amm2", "cell": {"a": 4.665, "b": 9.327, "c": 13.196}, "sites": [["Mg", "2a", 0, 0, 0], ["Cd", "2a", 0, 0, 0.4983], ["Cd", "4e", 0.5, 0.2488, 0.2491], ["Te", "2b", 0.5, 0, 0.1213], ["Te", "2b", 0.5, 0, 0.624], ["Te", "4d", 0, 0.2469, 0.8756]]}}, "values": {"formation_energy_eV_per_atom": -0.643, "energy_above_hull_meV_per_atom": 2, "cohesive_energy_eV_per_atom": 2.62, "band_gap_eV": 1.53, "gap_is_direct": true, "least_direct_gap_eV": 1.53, "density_g_per_cm3": 5.28, "volume_Å3_per_atom": 34.28, "magnetic_order": "none", "formation_energy_with_spin_orbit_eV_per_atom": -0.635, "band_gap_with_spin_orbit_eV": 1.28, "least_direct_gap_with_spin_orbit_eV": 1.28, "dimensions_of_bonding": 3, "is_polar": true, "nearest_neighbours_Å": {"Mg–Te": 2.79, "Cd–Te": 2.82}, "neighbours": {"Mg": "4 Te at 2.79 Å [MgTe₄ tetrahedron]", "Cd1": "4 Te at 2.82 Å [CdTe₄ tetrahedron]", "Cd2": "4 Te at 2.82 Å [CdTe₄ tetrahedron]", "Te1": "2 Mg at 2.79 Å and 2 Cd at 2.82 Å", "Te2": "4 Cd at 2.82 Å", "Te3": "1 Mg at 2.79 Å and 3 Cd at 2.82 Å"}, "lowest_mixture_of_other_formulas": [{"formula": "CdTe", "space_group": "F-43m", "share_of_atoms": 0.75, "formation_energy_eV_per_atom": -0.517, "structure_is_from": "the Materials Project"}, {"formula": "MgTe", "space_group": "P6_3mc", "share_of_atoms": 0.25, "formation_energy_eV_per_atom": -1.029, "structure_is_from": "the Materials Project"}], "energy_above_that_mixture_meV_per_atom": 2}, "notes_on_the_results": {"notes": ["Through its 4 Te, Mg shares corners with 2 Mg (Mg–Te–Mg 111°) and 10 Cd. Through its 4 Te, Cd1 shares corners with 2 Mg and 10 Cd (Cd–Te–Cd 108 to 110°). Through its 4 Te, Cd2 shares corners with 4 Mg and 8 Cd (Cd–Te–Cd 108 to 110°).", "Another structure of this formula, one from Alexandria in space group I-42m, is level with the crystal, and has nearly the same volume.", "No moments survive from a start with parallel spins.", "The band gap is direct, at Γ."]}, "run_times": {"relaxation_and_ground_state": ["The learned potential PET-MAD, first guess at the structure, which DFT may not use (8 atoms): 8 s on 4 vCPUs (AMD EPYC).", "r²SCAN+rVV10 single point, 3 runs (8 atoms): from 9 s (32 k-points) to 21 s (128 k-points) on 4 vCPUs, summing to 48 s.", "r²SCAN+rVV10 relaxation (8 atoms, 32 k-points, 4 steps): 14 s on 4 vCPUs (Intel Xeon 6975P-C).", "r²SCAN+rVV10 single point with band energies, 2 runs (8 atoms, 32 k-points): 7 s (bands at 10 k-points) and 40 s (bands at 63 k-points) on 4 vCPUs (AMD EPYC).", "r²SCAN+rVV10+SOC single point with band energies, 2 runs (8 atoms, 32 k-points): 45 s (with a search for the band edges over many further k-points) and 56 s (bands at 9 k-points) on 4 vCPUs (Intel Xeon).", "Together these used 15 vCPU-minutes."]}}